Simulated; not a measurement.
{"formula": "CsNaLiSb", "space_group": "P2_1/m", "property": "spin–orbit splittings at the band edges", "method": {"name": "r²SCAN with spin–orbit coupling", "program": "dft", "known_error": "In our tests on 11 semiconductors with no atom heavier than tellurium, r²SCAN's split-off energies were typically 5% under the measured ones (in Carrier and Wei, arXiv:cond-mat/0403409), while its gaps are usually too narrow, and its spin splittings have had only one test against measurement (Sakano et al., arXiv:1205.3005)."}, "notes": ["The bands, and so the gap, were made self-consistent with spin–orbit coupling, with no atom moved.", "The crystal has an inversion, which with time reversal keeps every level twofold, so no band's spins are split.", "The remaining notes are on the crystal's structure and ground state.", "Without spin–orbit coupling, a narrow gap in r²SCAN+rVV10 of a compound of Sb, Te, Hg or Tl can be too wide as well as too narrow."], "structure": {"cell": {"a": 6.985, "b": 5.047, "c": 7.78, "beta": 93.23}, "sites": [["Cs", "2e", 0.1058, 0.25, 0.2255], ["Na", "2e", 0.6311, 0.25, 0.464], ["Li", "2e", 0.5772, 0.25, 0.0672], ["Sb", "2e", 0.3422, 0.25, 0.7636]], "relaxed_in": "r²SCAN+rVV10", "starting_structure": "a calculated one from the Open Quantum Materials Database"}, "values": {"r²SCAN_gap_without_the_coupling_eV": 1.11, "r²SCAN_gap_with_the_coupling_eV": 1.04, "valence_top_at": "Γ", "conduction_bottom_at": "Γ", "valence_spin_splitting_meV": 0, "valence_spin_splitting_coefficient_α_eV_Å": 0, "conduction_spin_splitting_meV": 0, "conduction_spin_splitting_coefficient_α_eV_Å": 0}, "ground_state": {"method": "r²SCAN+rVV10", "program": "dft", "energy_above_hull_meV_per_atom": 16, "magnetic_order": "none"}, "notes_on_the_results": {"notes": ["Without the coupling, neither edge is a threefold level that lies clear of the other bands, so no split-off energy is given."]}, "run_times": {"this_property": ["r²SCAN single point, 2 runs (8 atoms): 9 s (36 k-points) and 17 s (144 k-points) on 4 vCPUs (Intel Xeon).", "r²SCAN single point with band energies, 2 runs (8 atoms, 36 k-points): 11 s (bands at 5 k-points) and 26 s (bands at 96 k-points) on 4 vCPUs (Intel Xeon).", "r²SCAN+SOC single point with band energies (8 atoms, 36 k-points, with a search for the band edges over many further k-points): 10 s on 16 vCPUs (Intel Xeon).", "Together these used 6.9 vCPU-minutes."]}}